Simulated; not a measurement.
{"layers_of": "iPr-dad", "formula": "C8H16N2", "series": "Only the coverage changes.", "abbreviations": {"iPr-dad": "1,4-diisopropyl-1,4-diazabutadiene, C8H16N2"}, "face": "NiSi(111)", "about": "Part of a network of reactions for the thermal atomic layer deposition of NiSi on itself. The slab was cut from the crystal at rev-vdW-DF2's lattice (a = 5.156, b = 3.364, c = 5.600 Å), and is 8.2 Å thick, with its lowest 57% of atoms held and Ni and Si outermost. In rev-vdW-DF2 it had the lowest surface energy, by only 1 to 3%, of 39 endings of 9 low-index faces that aren't polar, each in its smallest cell, at chemical potentials midway between those of the film's equilibria with its two neighbouring solids. In rev-vdW-DF2's tests of this slab with Cl, CO and an adatom, a finer k-mesh than the energies' moved an energy of adsorption by up to 0.01 eV (0.8%), a wider cell (where the site was the same) by 0.009 eV (0.7%), and more held layers by 0.03 eV (2.3%), where the percentages are of those energies' mean size.", "method": "Plane-wave PAW DFT in our DFT code. rev-vdW-DF2 made the structures and vibrations, from starts that learned potentials proposed, and r²SCAN+rVV10, optB88-vdW and RPBE are single points on those structures. optB88-vdW is close kin to rev-vdW-DF2, so their agreement shows little. RPBE has no dispersion, so it binds large fragments too weakly, to the slab and to each other. A star marks what is adsorbed. Energies are electronic, with no zero-point energy unless they say so. PET-MAD ran with D3 dispersion. The slab is Ni56Si64, with its lowest 68 atoms held, in a cell of 1.54 nm² by 27.5 Å, with a dipole correction. Its k-mesh is 2×2 shifted for structures and 3×3 shifted for energies, which are extrapolated from a Gaussian smearing of 0.2 eV. Each energy had a search for lower electronic states. rev-vdW-DF2's also tested for a magnet, and the other methods have spin only where it found one. Each layer is the lowest that was found with every copy whole and touching the slab, and with no atom of the slab over about 1.8 Å from its site. It has to repeat with the cell, so an order that doesn't fit is missed. Copies may not come within bonding distance, of about 1.25 single bonds, except by metal, Si or B atoms, or as bare P. Nothing here tests a layer against breaking up, or against a compound of the film. The cell holds only a few copies, and some counts can't pack evenly in it. So where the binding jumps, and by how much, depends on the cell as well as on the ligand. ", "known_errors": ["Against 9 binding energies of H, O and small molecules on Ru, Rh and Ir, derived from measurements, the mean absolute error was 0.33 eV (29% of the mean size) in rev-vdW-DF2, 0.49 (43%) in r²SCAN+rVV10, 0.33 (29%) in optB88-vdW and 0.29 (25%) in RPBE. In rev-vdW-DF2, all of them were too strong. RPBE's error is mostly that of NH₃ and two alkanes, which it binds too weakly or not at all. In rev-vdW-DF2, 7 differences between them of over 0.2 eV (0.61 on average) were 25% off, and 100% had the right sign. So rev-vdW-DF2 missed our pass mark (0.2 eV and 25%, with differences under 50% off and 85% right in sign). Trends between faces are barely tested. No measured case had a halogen, a precursor or a large ligand, or was on Mo or a compound.", "Against the 7 densest layers seen in vacuum on Ru and Rh, the mean absolute error was 0.10 of a layer (17% of the mean size) in rev-vdW-DF2, 0.14 (23%) in r²SCAN+rVV10, 0.10 (17%) in optB88-vdW and 0.08 (14%) in RPBE. Ours end where one more molecule binds by under 30 kT, partly at assumed temperatures, and Cl's and Br's were 56% and 31% too dense in rev-vdW-DF2, though slow sticking may limit the measured ones. Against 2 measured falls of binding with coverage on Ru, the mean absolute error was 0.18 eV (41% of the mean size) in rev-vdW-DF2, 0.15 (34%) in r²SCAN+rVV10, 0.18 (40%) in optB88-vdW and 0.07 (16%) in RPBE. So rev-vdW-DF2 met our pass mark (20% in the layers, and 0.2 eV and 50% in the falls). No measured case was of a large ligand, or on Mo or a compound.", "For 42 random fragments and faces, a search twice as long from another seed differed by 0.010 eV a copy on average over 216 counts (4% of their mean change with coverage), and 0.24 at worst, where no atom of the slab had moved by over 0.8 Å. Where one had, it was 0.037 eV a copy on average over 69 counts (11% of their mean change with coverage), and 0.23 at worst.", "In 54 random cases with no spin in the narrower cells, VASP's r²SCAN+rVV10 gave the changes in a copy's mean energy with coverage within 0.011 eV of this program's on average (2.4% of their mean size), and 0.05 eV at worst."], "search": "At each count the learned potential PET-MAD began 48 to 128 relaxations, of ordered and random arrangements and of changes to the lowest. Another learned potential also ranked the lowest, with short anneals. DFT relaxed up to 4 of each count, and a lower one may exist.", "reaction": "iPr-dad(g) → iPr-dad*", "how_to_read": "A further copy's energy is the mean for those added since the row before. Structures have z from the clean slab's highest atom, and leave out H. Distances between copies leave out H.", "clean_face_in_rev-vdW-DF2": {"sides_Å": [[12.78, 0.0], [-2.39, 12.08]], "repeats_of_its_smallest_cell": 4, "work_function_eV": 4.92, "highest_atoms_Å": "Ni 0.69 3.91 -1.69; Ni 6.48 6.93 -1.69; Ni -0.51 9.95 -1.69; Ni 7.68 0.89 -1.69; Ni 2.95 5.35 -1.38; Ni 8.74 8.37 -1.38; Ni 1.75 11.39 -1.38; Ni 9.93 2.33 -1.38; Si 2.22 7.40 -0.60; Si 8.01 10.42 -0.60; Si 3.42 1.36 -0.60; Si 9.21 4.38 -0.60; Ni 4.51 3.48 -0.51; Ni 10.30 6.50 -0.51; Ni 3.31 9.52 -0.51; Ni 11.50 0.46 -0.51; Si -0.56 5.36 -0.29; Si 5.24 8.38 -0.29; Si -1.75 11.40 -0.29; Si 6.43 2.34 -0.29; Si 4.90 5.86 -0.21; Si 10.69 8.88 -0.21; Si 3.70 11.90 -0.21; Si 11.89 2.84 -0.21; Ni 1.05 1.61 -0.25; Ni 6.84 4.63 -0.25; Ni -0.15 7.65 -0.25; Ni 5.65 10.67 -0.25; Si 2.29 3.52 0.00; Si 8.08 6.54 0.00; Si 1.09 9.56 0.00; Si 9.28 0.50 0.00"}, "layers": [{"copies": 1, "per_nm²": 0.6, "each_further_copy_eV": {"r²SCAN+rVV10": -3.64, "optB88-vdW": -3.31, "RPBE": -1.15, "signs": "agree"}, "in_rev-vdW-DF2": {"copies_by_their_bonds": {"C to 1 Si; N to 1 Si (×2)": 1}, "bonds_to_the_slab_Å": {"C–Si": "2.05", "N–Si": "1.75 to 1.87"}, "mean_bader_charge_e": -1.45, "work_function_eV": 3.88, "largest_move_of_a_slab_atom_Å": 0.29, "structure_Å": "C 2.40 11.52 3.27; C 2.17 10.20 2.54; C 2.21 8.98 3.46; N 0.91 10.15 1.73; C -0.16 10.77 2.18; C -1.50 10.66 1.62; N -2.02 9.33 1.37; C -2.68 8.64 2.49; C -1.70 8.36 3.64; C -3.95 9.35 2.97"}}, {"copies": 2, "per_nm²": 1.3, "each_further_copy_eV": {"rev-vdW-DF2": -2.99, "r²SCAN+rVV10": -3.33, "optB88-vdW": -3.14, "RPBE": -0.7, "range": "2.63 eV, 104% of their mean size (0.34 eV without RPBE)", "signs": "agree"}, "mean_of_all_copies_eV": {"rev-vdW-DF2": -3.11, "r²SCAN+rVV10": -3.49, "optB88-vdW": -3.22, "RPBE": -0.93}, "in_rev-vdW-DF2": {"copies_by_their_bonds": {"C to 1 Si; N to 1 Si (×2)": 2}, "bonds_to_the_slab_Å": {"C–Si": "2.05", "N–Si": "1.76 to 1.87"}, "to_the_nearest_other_copy_Å": "3.88", "mean_bader_charge_e": -1.53, "work_function_eV": 3.29, "largest_move_of_a_slab_atom_Å": 0.23, "structure_Å": "C 3.63 5.62 3.16; C 3.35 4.24 2.56; C 3.32 3.13 3.60; N 2.10 4.18 1.74; C 1.01 4.76 2.21; C -0.33 4.62 1.67; N -0.84 3.29 1.43; C -1.49 2.58 2.54; C -0.50 2.27 3.66; C -2.75 3.29 3.05; C 2.44 11.66 3.16; C 2.16 10.28 2.56; C 2.13 9.17 3.60; N 0.90 10.22 1.75; C -0.18 10.79 2.21; C -1.52 10.66 1.67; N -2.03 9.32 1.43; C -2.68 8.61 2.54; C -1.69 8.30 3.66; C -3.94 9.32 3.05"}}, {"copies": 3, "per_nm²": 1.9, "each_further_copy_eV": {"rev-vdW-DF2": -1.66, "r²SCAN+rVV10": -1.99, "optB88-vdW": -1.9, "RPBE": 1.0, "range": "2.99 eV, 183% of their mean size (0.33 eV without RPBE)", "signs": "differ, but only by RPBE's"}, "mean_of_all_copies_eV": {"rev-vdW-DF2": -2.62, "r²SCAN+rVV10": -2.99, "optB88-vdW": -2.78, "RPBE": -0.28}, "in_rev-vdW-DF2": {"copies_by_their_bonds": {"C to 1 Si; N to 1 Si (×2)": 1, "N to 1 Si (×2)": 1, "C to 1 Si; N to 2 Si": 1}, "bonds_to_the_slab_Å": {"C–Si": "1.97 to 2.04", "N–Si": "1.76 to 2.06"}, "to_the_nearest_other_copy_Å": "3.41 to 3.42", "mean_bader_charge_e": -1.46, "work_function_eV": 3.26, "largest_move_of_a_slab_atom_Å": 0.25}}, {"copies": 4, "per_nm²": 2.6, "each_further_copy_eV": {"rev-vdW-DF2": 0.04, "r²SCAN+rVV10": -0.28, "optB88-vdW": -0.18, "RPBE": 3.36, "range": "3.64 eV, 377% of their mean size (0.32 eV without RPBE)", "signs": "differ"}, "mean_of_all_copies_eV": {"rev-vdW-DF2": -1.96, "r²SCAN+rVV10": -2.31, "optB88-vdW": -2.13, "RPBE": 0.63}, "in_rev-vdW-DF2": {"copies_by_their_bonds": {"C to 1 Si; N to 2 Si": 2, "C to 1 Si; N to 1 Si (×2)": 1, "N to 1 Si (×2)": 1}, "bonds_to_the_slab_Å": {"C–Si": "1.96 to 1.98", "N–Si": "1.77 to 2.05"}, "to_the_nearest_other_copy_Å": "3.08 to 3.12", "mean_bader_charge_e": -1.48, "work_function_eV": 3.04, "largest_move_of_a_slab_atom_Å": 0.3, "structure_Å": "C 3.41 4.29 4.02; C 2.84 3.32 2.98; C 2.08 2.22 3.71; N 1.94 3.91 1.93; C 0.88 4.55 2.36; C -0.37 4.78 1.62; N -1.06 3.51 1.43; C -1.96 3.05 2.49; C -1.27 2.72 3.81; C -3.12 4.01 2.75; C 1.16 9.92 4.23; C 1.19 9.17 2.89; C 0.42 7.86 3.00; N 0.70 9.97 1.74; C -0.35 10.86 2.02; C -1.67 10.56 2.09; N -2.26 9.35 1.74; C -3.30 8.93 2.71; C -2.75 8.76 4.13; C -4.47 9.90 2.77; C 6.39 6.06 5.94; C 7.55 5.65 5.04; C 8.87 5.72 5.81; N 7.57 6.56 3.89; C 7.15 6.12 2.76; C 6.97 7.02 1.58; N 5.50 7.11 1.20; C 4.68 7.28 2.46; C 3.26 6.83 2.28; C 4.80 8.67 3.07; C 7.77 0.15 5.94; C 8.93 -0.26 5.03; C 10.26 -0.15 5.78; N 8.91 0.63 3.87; C 8.48 0.15 2.76; C 8.22 1.01 1.56; N 6.74 1.02 1.23; C 5.97 1.07 2.52; C 4.56 0.59 2.38; C 6.14 2.41 3.22"}}, {"copies": 5, "per_nm²": 3.2, "mean_of_all_copies_eV": {"rev-vdW-DF2": 0.03, "r²SCAN+rVV10": -0.23, "optB88-vdW": -0.16, "RPBE": 2.78}, "in_rev-vdW-DF2": {"copies_by_their_bonds": {"C to 1 Si; N to 1 Si": 2, "C to 1 Si; N to 1 Ni; N to 1 Si": 1, "C to 1 Ni; N to 1 Si": 1, "C to 1 Si; N to 1 Ni and 1 Si": 1}, "bonds_to_the_slab_Å": {"C–Ni": "2.06", "C–Si": "1.89 to 2.04", "N–Ni": "2.06 to 2.08", "N–Si": "1.79 to 1.91"}, "to_the_nearest_other_copy_Å": "2.88 to 2.93", "mean_bader_charge_e": -1.21, "work_function_eV": 3.35, "largest_move_of_a_slab_atom_Å": 0.84, "structure_Å": "C 11.75 8.72 5.83; C 11.03 9.90 5.17; C 10.10 10.58 6.17; N 10.28 9.66 3.94; C 10.44 8.66 3.17; C 9.59 8.53 1.95; N 8.81 7.30 1.90; C 8.72 6.48 3.15; C 7.47 5.65 3.11; C 8.67 7.19 4.53; C 0.67 8.82 2.42; C 2.04 8.22 2.62; C 3.07 9.34 2.72; N 2.57 7.20 1.63; C 3.47 6.42 2.17; C 4.63 5.79 1.50; N 4.98 4.38 1.57; C 4.44 3.61 2.69; C 5.01 3.99 4.07; C 2.93 3.72 2.79; C 6.47 12.43 4.39; C 6.22 13.09 3.04; C 4.83 13.70 2.95; N 6.51 12.21 1.90; C 5.74 10.97 1.90; C 6.44 9.77 2.51; N 6.32 9.08 3.59; C 5.52 9.31 4.79; C 4.77 8.04 5.20; C 6.47 9.64 5.96; C 0.69 12.32 6.13; C 1.53 11.57 5.08; C 2.95 12.13 5.13; N 0.82 11.63 3.80; C 1.29 12.19 2.75; C 0.54 12.69 1.53; N -0.88 12.32 1.23; C -1.68 12.20 2.51; C -1.53 13.40 3.44; C -3.15 11.96 2.29; C -0.29 5.40 6.18; C 0.84 5.63 5.17; C 2.16 5.20 5.80; N 0.56 4.87 3.95; C 0.07 5.50 2.94; C -0.54 4.94 1.70; N -0.84 3.53 1.61; C -1.90 3.06 2.53; C -1.75 3.31 4.04; C -3.25 3.63 2.12"}}], "denser_layers": "The search stopped once further copies bound over 3.5 eV more weakly than a lone one on PET-MAD. Beyond 4 in the cell further copies are unbound against iPr-dad(g) in every method, so those rows are forced packings. A real layer may saturate well before that, or take up more by rebuilding the face further.", "whether_the_methods_agree_on_further_copies": {"margin_eV": 0.05, "on_each_member's_sign": {"agree": 2, "disagree": 2}, "on_each_pair's_order": {"agree": 6, "disagree": 0}}, "doubts": ["Some of these results are doubtful; see the notes after them."], "notes_on_the_results": {"doubts": ["With 5 in the cell, atoms of the slab move by up to 0.8 Å, which the listed structures don't show. So those energies include a lifting of atoms or a rebuilding of the face, which wasn't searched for itself. They can lie several eV a cell above the lowest, so no further copy's energy is listed between such a row and the next."]}, "run_times": ["a search for a fragment's layers with the learned potential PET-MAD (276 atoms): 7,691 s on 16 vCPUs (AMD EPYC).", "anneals by molecular dynamics, and relaxations with a learned potential, and not DFT, 5 runs (146 to 250 atoms): 66 to 195 s each on one shared H100.", "relaxations with a learned potential, and not DFT, 5 runs (146 to 250 atoms): 2 to 4 s each on one shared H100.", "rev-vdW-DF2 relaxation of a slab in our DFT code, 20 runs (120 to 250 atoms): 55 to 874 s each on 16 vCPUs (AMD EPYC).", "rev-vdW-DF2 single point on a slab in our DFT code, with a search for lower electronic states, 5 runs (120 to 198 atoms): 36 to 1,024 s each on 16 vCPUs (AMD EPYC).", "r²SCAN+rVV10 single point on a slab in our DFT code, with a search for lower electronic states, 4 runs (120 to 198 atoms): 214 to 491 s each on 16 vCPUs (AMD EPYC).", "optB88-vdW single point on a slab in our DFT code, with a search for lower electronic states, 4 runs (120 to 198 atoms): 69 to 177 s each on 16 vCPUs (AMD EPYC).", "RPBE single point on a slab in our DFT code, with a search for lower electronic states, 4 runs (120 to 198 atoms): 54 to 104 s each on 16 vCPUs (AMD EPYC).", "rev-vdW-DF2 single point on a slab in our DFT code, with a search for lower electronic states, 2 runs (224 to 250 atoms): 443 to 475 s each on 32 vCPUs (AMD EPYC).", "r²SCAN+rVV10 single point on a slab in our DFT code, with a search for lower electronic states, 2 runs (224 to 250 atoms): 223 to 246 s each on 32 vCPUs (AMD EPYC).", "optB88-vdW single point on a slab in our DFT code, with a search for lower electronic states, 2 runs (224 to 250 atoms): 67 to 92 s each on 32 vCPUs (AMD EPYC).", "RPBE single point on a slab in our DFT code, with a search for lower electronic states, 2 runs (224 to 250 atoms): 67 to 86 s each on 32 vCPUs (AMD EPYC)."]}